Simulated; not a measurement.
{"formula": "ZrMoSi", "space_group": "Pmmn", "property": "plasma frequency and Fermi velocity", "method": {"name": "r²SCAN", "program": "The DFT code and BoltzTraP2 26.3.1", "known_error": "In our tests on 28 metals, its plasma frequencies missed the measured ones by 13% in the median and were mostly too high, most of all in the magnets Fe and FeSn, at 1.7 and 2.6 times the measured."}, "notes": ["BoltzTraP2 interpolated the bands from 340 irreducible k-points. The sums over the Fermi surface are at 300 K, without spin–orbit coupling. The plasma frequency is Drude's, unscreened. All electrons are taken to have one mean free path λ, which isn't calculated. Correlations that make electrons heavier are left out."], "caution": "The crystal's structure or ground state is in some doubt; see the notes after the results.", "values": {"plasma_frequency_eV": 3.81, "rms_fermi_velocity_1e5_m_per_s": 4.34, "resistivity_times_mean_free_path_1e-16_ohm_m2": 15.5, "lowest_plasma_frequency_eV": 2.56, "highest_plasma_frequency_eV": 4.33, "resistivity_times_mean_free_path_along_best_axis_1e-16_ohm_m2": 12.0, "resistivity_times_mean_free_path_along_worst_axis_1e-16_ohm_m2": 31.6}, "structure": {"origin_choice": 2, "cell": {"a": 3.459, "b": 4.083, "c": 7.243}, "sites": [["Zr", "2a", 0.25, 0.25, 0.1445], ["Mo", "2b", 0.25, 0.75, 0.5074], ["Si", "2a", 0.25, 0.25, 0.7559]], "relaxed_in": "r²SCAN", "starting_structure": "a calculated one from the Alexandria database"}, "ground_state": {"method": "r²SCAN", "program": "dft", "energy_above_hull_meV_per_atom": 77, "magnetic_order": "none"}, "notes_on_the_results": {"notes": ["The plasma frequency is 4.33 eV along b, 4.26 along a and 2.56 along c, with a root mean square of 3.81. On their own k-mesh, these sums have 0.50 states per eV and atom at the Fermi level.", "The resistivity times λ is 12.0 × 10⁻¹⁶ Ω m² along b, 12.7 along a and 31.6 along c, with a harmonic mean of 15.5.", "The remaining notes are on the crystal's structure and ground state.", "The crystal lies 77 meV per atom above another structure of this formula, one from the Materials Project in space group Pnma."]}, "run_times": {"this_property": ["r²SCAN single point with band energies (6 atoms, 448 k-points, bands at 135 k-points): 16 s on 4 vCPUs (Intel Xeon).", "r²SCAN single point with band energies, 2 runs (6 atoms, 448 k-points): 6 s (bands at 320 k-points) and 7 s (bands at 340 k-points) on 16 vCPUs.", "BoltzTraP2, band interpolation and Boltzmann transport, 2 runs (6 atoms, 7 bands): 6 s (135 irreducible k-points) and 6 s (340 irreducible k-points) on 4 vCPUs (AMD EPYC).", "Together these used 5.3 vCPU-minutes."]}}